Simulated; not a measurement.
{"material": "amorphous Al₃₇Si₃₄B₂₉ oxynitride with 24% N", "nominal_atomic_percent": {"Al": 14.85, "B": 11.64, "N": 14.37, "O": 45.49, "Si": 13.65}, "how_its_cells_were_made": "The learned potential PET-MAD-S 1.6 cooled 6 melts of about 100 atoms (starting temperature 3900 to 4300 K) at 110 to 120 K/ps, with its pressure corrected to DFT's, to 45% of their starting temperature, and then to 300 K in a few ps. VASP, in r²SCAN+rVV10 without spin, then relaxed each glass's atoms and volume at 0 K. Springs kept the hot anions from pairing. So fast a quench leaves more disorder than a real glass has, and the composition may really crystallise or unmix.", "cell": "Number 2 of 6. One cell's values scatter about the glass's.", "atoms_in_the_cell": {"Al": 15, "B": 11, "N": 14, "O": 46, "Si": 14}, "structure": {"method": "A learned potential's quench, last relaxed in r²SCAN+rVV10 by our DFT code.", "cubic_cell_side_angstrom": 10.57, "positions_angstrom": {"Al": [[0.59, 7.26, 6.45], [8.64, 6.14, 2.59], [2.66, 4.88, 3.11], [3.02, 2.26, 7.28], [10.55, 10.37, 9.79], [7.84, 10.35, 4.8], [4.78, 10.42, 3.23], [8.21, 6.25, 6.26], [7.65, 9.23, 9.96], [1.16, 9.7, 7.67], [4.75, 9.9, 8.27], [0.93, 0.92, 2.52], [3.36, 7.7, 1.54], [7.89, 3.72, 1.72], [6.29, 1.15, 0.94]], "B": [[5.1, 6.26, 10.29], [3.32, 7.73, 6.77], [7.17, 9.73, 7.47], [0.79, 6.21, 2.47], [6.15, 4.66, 8.68], [2.43, 5.56, 5.85], [8.36, 7.94, 3.84], [3.68, 2.09, 2.31], [0.97, 1.49, 7.49], [9.49, 7.78, 8.51], [2.7, 9.55, 10.26]], "N": [[9.51, 7.11, 7.27], [7.53, 4.81, 9.13], [5.82, 3.62, 7.71], [1.35, 5.58, 6.77], [7.57, 7.7, 2.61], [4.92, 0.96, 7.48], [3.5, 6.56, 5.97], [5.53, 4.67, 4.88], [10.46, 0.9, 8.11], [6.76, 9.59, 6.14], [9.02, 9.11, 4.22], [7.86, 1.91, 1.52], [8.53, 7.62, 9.64], [3.78, 3.46, 2.64]], "O": [[8.34, 5.38, 0.94], [0.32, 9.51, 6.15], [10.24, 6.81, 2.21], [9.3, 2.87, 10.16], [5.86, 1.76, 9.95], [6.34, 4.24, 2.2], [3.95, 9.55, 9.73], [2.08, 0.71, 7.22], [0.73, 7.58, 4.7], [1.27, 2.82, 7.11], [6.32, 6.81, 0.09], [7.83, 4.53, 6.18], [4.47, 8.53, 7.03], [3.56, 2.71, 8.86], [5.1, 5.35, 9.26], [2.62, 1.28, 2.26], [8.33, 10.25, 7.87], [2.13, 6.53, 2.31], [10.32, 3.92, 5.3], [2.53, 4.72, 4.82], [8.92, 4.32, 3.07], [4.76, 8.8, 2.33], [0.1, 2.3, 3.19], [10.44, 8.82, 8.78], [0.07, 0.9, 0.86], [8.52, 6.67, 4.47], [4.43, 0.21, 4.84], [3.74, 2.53, 5.76], [6.64, 9.79, 0.81], [6.59, 10.13, 3.36], [8.17, 2.31, 7.9], [6.42, 9.34, 8.6], [0.83, 4.79, 2.9], [6.29, 2.21, 5.42], [1.71, 10.16, 9.5], [6.65, 6.91, 6.82], [4.33, 5.87, 3.21], [3.99, 6.64, 0.35], [4.92, 1.27, 2.12], [5.46, 7.64, 4.69], [0.86, 10.09, 3.52], [8.79, 0.06, 10.25], [8.79, 0.99, 5.67], [9.95, 4.24, 8.01], [2.13, 8.16, 7.28], [2.4, 8.98, 0.87]], "Si": [[5.14, 4.32, 3.22], [8.7, 3.57, 8.77], [8.97, 1.04, 7.26], [10.33, 3.75, 3.7], [4.89, 1.41, 5.8], [4.73, 6.18, 4.83], [7.77, 6.2, 10.17], [0.13, 9.11, 4.58], [5.92, 8.15, 6.15], [5.12, 2.29, 8.61], [9.11, 1.5, 0.5], [0.39, 4.23, 6.76], [6.49, 8.88, 2.23], [6.42, 3.76, 6.08]]}}, "density": {"method": "The volume that VASP's r²SCAN+rVV10 gave after the learned potential's quench.", "known_error": "It was 4% from the measured density (root mean square) in 45 oxide glasses and dense films.", "g_per_cm3": 2.6}, "thermal_conductivity": {"method": "Calculated by the harmonic theory of Allen and Feldman, in r²SCAN+rVV10 without spin, by our plane-wave PAW DFT code. That relaxed the cell's atoms again at its volume, to 0.003 eV/Å, and found its force constants by perturbation theory, at 500 eV and Γ. They were interpolated to 4×4×4 wavevectors, with the long-ranged forces of the Born charges. A mode's diffusivity sums its couplings to the others by the heat flux, and we gave that sum's delta function a Gaussian's standard deviation of 1.7 meV, which is four spacings of the lower half of the modes. The modes have Bose–Einstein statistics, and the structure is frozen at every temperature. Anharmonicity, the long free paths of sound waves, any electrons' heat and a film's interfaces are left out.", "known_error": "It usually reads low, and it failed its check on films. For about 55 bulk oxide glasses at room temperature, it gave a median 0.8 of the measured value, and 0.65 to 1.1 for eight in ten. About a quarter of those were measured as diffusivities, which we multiplied by our own heat capacities. For 19 oxide and nitride films the median was 0.8 too, but that range was 0.5 to 1.6, and it predicted the changes between one laboratory's films no better than assuming none. In–Zn and In–Ga–Zn oxides read 0.45 to 0.75, and no oxide of Hf or Zr could be checked. Other temperatures are nearly unchecked, and the cold values can be much lower still, as Si₃N₄'s was at 100 K.", "at_300_k_w_per_m_k": 0.989, "along_x_y_and_z_at_300_k_w_per_m_k": [1.05, 1.04, 0.882], "by_temperature_w_per_m_k": {"100 K": 0.44, "150 K": 0.646, "200 K": 0.797, "250 K": 0.907, "300 K": 0.989, "400 K": 1.1, "500 K": 1.17, "600 K": 1.21}}, "dielectric_response": {"method": "Perturbation theory in r²SCAN+rVV10 by our DFT code, on a shifted 2×2×2 mesh, with the ions' part from the harmonic modes at Γ. One soft mode can dominate that part in a cell.", "known_error": "These weren't themselves checked against measurements. In 356 oxide cells both constants were a median 2% above those of a method in VASP, whose static constant erred by about 25% against measured oxides. That one was 1.6 to 1.8 times too high for five of nine films with much La or Zr, and only 0.4 to 0.6 of the four highest measured constants, those of Nb₂O₅, SrTa₂O₆, LaLuO₃ and a bismuth borate.", "electronic_dielectric_constant": 2.74, "static_dielectric_constant": 6.56, "mean_born_charges_e": {"Al": 2.83, "B": 2.07, "N": -2.02, "O": -1.76, "Si": 3.14}}, "run_times": ["r²SCAN+rVV10 relaxation, perturbation theory with a field and Allen–Feldman sums in our DFT code (100 atoms): 291 s on 16 vCPUs (AMD EPYC)."]}